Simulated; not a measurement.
{"formula": "La3AuC", "space_group": "C2/m", "property": "magnetic moments under pressure", "method": {"name": "r²SCAN, from cells of slightly less and more volume with the shape and atoms relaxed, at 0 K", "program": "dft", "known_error": "In our tests of r²SCAN on three strongly magnetic metals, the net moment's fall with pressure was within 12% of the measured one in two of them, but three times too small in YFe₂, and in 29 crystals whose d ln m/d ln V was 1 or more, another meta-GGA found no magnetic order in half, and typically differed by a factor of two in the rest."}, "notes": ["The values leave out spin–orbit coupling."], "caution": "The crystal's structure or ground state is in some doubt; see the notes after the results.", "values": {"log_moment_slope_with_log_volume": 2.76, "hydrostatic_bulk_modulus_GPa": 46.5}, "structure": {"cell": {"a": 14.744, "b": 3.907, "c": 9.541, "beta": 93.89}, "sites": [["La", "4i", 0.0438, 0, 0.2071], ["La", "4i", 0.2443, 0, 0.8124], ["La", "4i", 0.3541, 0, 0.4835], ["Au", "4i", 0.4006, 0, 0.0571], ["C", "4i", 0.197, 0, 0.3462]], "relaxed_in": "r²SCAN", "starting_structure": "a calculated one from the Alexandria database"}, "ground_state": {"method": "r²SCAN", "program": "dft", "energy_above_hull_meV_per_atom": 40, "magnetic_order": "antiferromagnetic"}, "notes_on_the_results": {"notes": ["With 2% less and more volume (steps of 0.02 in ln V), and the shape and atoms relaxed, in the same magnetic order, the pressure changes by +0.96 and −0.90 GPa, which is a bulk modulus of 46.5 GPa. Each 1% of volume changes a by 0.20%, b by 0.30% and c by 0.53%, and the angles too.", "The integral of the spin density's size, which is 0.19 μB per atom, changes by −5.72% when squeezed and by +5.30% when stretched, so d ln m/d ln V is 2.76.", "The remaining notes are on the crystal's structure and ground state.", "Only some starts reach its moments, and DFT often gives such a metal moments that the real one lacks, so this one's may not be real."]}, "run_times": {"this_property": ["r²SCAN relaxation in a fixed cell, 9 runs (20 atoms, 225 k-points, spin-polarised): from 53 s (1 step) to 8.8 min (4 steps) on 16 vCPUs, summing to 40 min."]}}